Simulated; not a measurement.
{"formula": "InGa7As8", "space_group": "F-43m", "property": "point defect", "of": {"defect": "interstitial H"}, "method": {"name": "HSE06 supercell at one k-point, with the atoms held where r²SCAN left them after a search in PBEsol, and corrected for its size", "program": "VASP 6.6.1, with our DFT code for the band gap and the permittivities, and pydefect 0.10.1 for the correction", "known_error": "Hydrogen's levels were 0.09 eV from measured ones on average in eight semiconductors."}, "notes": ["Charges from +1 to −1 were calculated, in a supercell of 64 atoms whose images lie 11.4 Å apart. There, at one mean-value k-point, away from Γ, VASP relaxed twelve defect structures with PBEsol, and then, with r²SCAN, the best at each charge that the defect held. A relaxation stops, often at its first step in the second functional, once it is predicted to gain under 4 meV more in the first or 8 meV in the second, and that gain is counted. One that runs out of steps may have up to 50 meV left. The size correction (after Kumagai and Oba) uses a static permittivity of 14.1.", "Only its likeliest places were calculated, so a lower one may have been missed. Only the nearest neighbours are listed, so longer bonds may be left out."], "values": {"host_band_gap_eV": 1.05, "stable_charges": [1, -1], "transition_levels": [{"charges": "+1/-1", "above_valence_band_eV": 0.86, "below_conduction_band_eV": 0.19}]}, "structure": {"cell": {"a": 11.448}, "sites": [["In", "4a", 0, 0, 0], ["Ga", "4b", 0.5, 0.5, 0.5], ["Ga", "24g", 0.0001, 0.25, 0.25], ["As", "16e", 0.1298, 0.1298, 0.1298], ["As", "16e", 0.625, 0.625, 0.625]], "relaxed_in": "r²SCAN", "starting_structure": "an ordered model of a disordered alloy, made by putting other elements into a structure from the Materials Project or the Crystallography Open Database and relaxing it with the learned potential PET-OMat"}, "ground_state": {"method": "r²SCAN", "program": "our DFT code", "energy_above_hull_meV_per_atom": 14, "magnetic_order": "none"}, "notes_on_the_results": {"notes": ["VASP then ran HSE06 on two of the defect's structures and on the perfect cell, with the atoms held. Those are the states that were stable in r²SCAN or might become so, and the hybrid hasn't tested any other charge. The valence-band top is the perfect cell's highest level, moved by r²SCAN's step from its k-point to the true top, and the gap of 1.1 eV is HSE06's by our DFT code.", "As the Fermi level rises through the gap, the defect's charge goes from +1 to −1. (+1/−1) lies 0.86 eV above the valence-band top and 0.19 eV below the conduction-band bottom. It takes more than one electron at once (negative U), and there the charge 0 lies 0.18 eV higher by a hydrogen-like estimate.", "Counting from the valence-band top, the study from r²SCAN's energies, in the same gap, has (+1/−1) at 0.76 eV.", "At a charge of +1, it has 1 As at 1.50 Å. At a charge of −1, it has 1 Ga at 1.63 Å.", "The remaining notes are on the crystal's structure and ground state.", "At its size, the gap in r²SCAN is typically 20 to 40% too narrow, by our tests, and can be under half the real one."]}, "run_times": {"this_property": ["Our DFT code, r²SCAN single point (16 atoms, 3×3×3 k-mesh): 6 s on 4 vCPUs (AMD EPYC).", "Our DFT code, HSE06 single point (16 atoms, 4×4×4 k-mesh): 68 s on 16 vCPUs (AMD EPYC).", "Our DFT code, r²SCAN single point with band energies (16 atoms, 4×4×4 k-mesh, bands at 4 k-points): 10 s on 4 vCPUs (AMD EPYC).", "Our DFT code, r²SCAN DFPT Γ-point phonons, permittivity and Born charges with their ground state (16 atoms, 5×5×5 k-mesh, 5×5×5 k-mesh for the density and further k-points of its own for the field's response): 1.9 min on 16 vCPUs (AMD EPYC).", "pydefect, finite-size charge corrections, 14 runs: 2 to 4 s each on 4 vCPUs, summing to 34 s.", "Its runs, timed or not, include those on the perfect crystal, and the semilocal search for the defect's structures."]}}